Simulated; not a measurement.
{"material": "amorphous Si₅₄Ba₃₈Y₈ oxynitride with 44% N", "family": "silicate glasses and oxynitrides", "design": {"base": "Si", "second": "Y", "second_percent": 8, "third": "Ba", "third_percent": 38, "fourth": null, "fourth_percent": 0, "nitrogen": 44}, "nominal_atomic_percent": {"Ba": 16.56, "N": 24.83, "O": 31.6, "Si": 23.53, "Y": 3.49}, "method": "One cell of this glass, which learned potentials quenched from the melt and DFT then relaxed. One cell's values scatter about the glass's. Springs kept the hot anions from pairing. So fast a quench leaves more disorder than a real glass has, and the composition may really crystallise or unmix. VASP then calculated the cells in r²SCAN+rVV10 at one k-point, without spin. A cell counts as relaxed if no force is over 0.15 eV/Å. A learned potential proposes how the ions follow a strain or a field, and directions in which it slides are pinned. That can leave one cell's modulus a fifth too high. The moduli are Voigt's averages, an upper bound. Neighbours are counted within 1.32 times the cation's usual distance to its three nearest anions, and their means are over the cations. The mean bond length averages each kind of bond's median. The formation energy is from the elements' crystals and molecules, whose runs had their own cutoff and k-meshes, with no correction. The electrons' responses are plain r²SCAN's. The spectrum is of independent electrons on a finer mesh, with the empty bands raised by HSE06's shift. Tauc's line is fitted where α is 30,000 to 200,000 per cm, and no gap is given where it ends well below the cells' lowest transitions. The index is at 633 nm, from ε∞ in a finite field, with that spectrum's dispersion.", "check_against_measurements": {"summary": "Against measurements on dense films and bulk glasses of oxides and oxynitrides, this method's mean error, and its root-mean-square error in a change, were: density 1% low and 5% (45 cases); Young's modulus 18% low and 21% (29 cases); index 1% high and 3% (34 cases); dielectric constant κ 3% low and 37% (76 cases); Tauc gap 13% low and 23% (31 cases, and 1 with no value). Over amorphous materials of all sorts, they were 1% high and 2% for 50 bond lengths, and 1% high and 13% for 53 coordination numbers. No formation energy or thermal conductivity was compared.", "properties": {"density": {"bar": "met", "least_change_taken_as_resolved": "12%"}, "Young's modulus": {"bar": "missed, with an error in a change of 21% (23% among films), against a bar of 11% and 64% for predicting no change", "least_change_taken_as_resolved": "26%"}, "refractive index": {"bar": "missed, with an error in a change of 4.1% among films, against a bar of 3.5% and 19% for predicting no change", "least_change_taken_as_resolved": "7%"}, "dielectric constant κ": {"bar": "missed, with an error in a change of 37% (45% among films), against a bar of 15% and 90% for predicting no change", "least_change_taken_as_resolved": "45%"}, "Tauc gap": {"bar": "missed, with an error in a change of 23%, against a bar of 9% and 39% for predicting no change", "least_change_taken_as_resolved": "26%"}, "mean bond length": {"bar": "missed, with an error in a change of 2.7% among films, against a bar of 2% and 22% for predicting no change", "least_change_taken_as_resolved": "4%"}, "mean coordination number": {"bar": "missed, with an error in a change of 13% (15% among films), against a bar of 10% and 69% for predicting no change", "least_change_taken_as_resolved": "17%"}}}, "atoms_in_the_cell": {"Ba": 17, "N": 25, "O": 32, "Si": 24, "Y": 3}, "density_g_per_cm3": 4.247, "youngs_modulus_gpa": 70.323, "mean_coordination": 5.205, "mean_bond_length_angstrom": 2.298, "formation_energy_ev_per_atom": -2.322, "bulk_modulus_gpa": 55.828, "shear_modulus_gpa": 27.255, "failures": [], "structure_from_the_learned_potential": {"cubic_cell_side_angstrom": 11.75, "positions_angstrom": {"Ba": [[11.593, 4.847, 9.97], [0.259, 5.542, 5.033], [7.663, 0.131, 4.462], [8.228, 3.664, 6.775], [8.704, 5.254, 2.901], [6.737, 2.406, 10.068], [2.201, 11.07, 10.589], [4.607, 6.433, 4.217], [10.073, 9.828, 10.172], [8.007, 6.838, 9.757], [10.847, 0.81, 1.628], [2.97, 7.671, 10.51], [5.488, 8.331, 7.284], [3.944, 0.462, 1.763], [4.309, 0.113, 6.802], [4.6, 4.617, 1.082], [5.958, 8.327, 1.274]], "N": [[7.695, 9.836, 2.537], [0.928, 5.079, 2.222], [2.46, 4.606, 6.946], [0.102, 1.305, 4.284], [1.896, 0.106, 8.172], [10.8, 7.879, 7.066], [2.371, 9.892, 6.322], [2.093, 3.916, 11.645], [3.151, 6.919, 1.698], [10.027, 8.256, 2.771], [3.031, 8.958, 3.827], [4.005, 6.407, 8.367], [0.372, 8.673, 4.732], [3.931, 3.76, 9.428], [0.943, 9.208, 8.834], [2.611, 7.084, 5.927], [9.02, 11.473, 8.112], [1.681, 2.693, 9.107], [7.153, 9.45, 9.202], [11.301, 0.843, 9.543], [8.783, 0.627, 10.812], [4.387, 3.921, 4.68], [9.48, 9.976, 5.554], [11.574, 10.654, 6.695], [1.626, 2.241, 2.115]], "O": [[3.411, 2.441, 6.856], [9.449, 5.661, 7.823], [7.075, 4.135, 4.425], [9.518, 6.475, 5.156], [5.885, 10.541, 11.521], [9.742, 10.345, 0.886], [6.23, 11.75, 8.996], [5.115, 5.955, 10.79], [8.287, 1.516, 2.225], [5.823, 2.29, 3.043], [8.417, 8.091, 0.455], [9.772, 0.98, 5.91], [6.15, 1.931, 5.638], [2.723, 0.832, 4.115], [4.379, 9.82, 9.442], [3.07, 9.631, 1.129], [10.45, 3.469, 5.307], [1.815, 3.3, 4.734], [6.731, 10.629, 6.67], [0.989, 7.991, 2.19], [6.377, 4.894, 8.754], [7.917, 7.604, 6.767], [3.394, 1.538, 11.126], [1.222, 6.534, 8.314], [10.811, 7.315, 9.653], [0.164, 1.994, 7.017], [0.204, 10.411, 2.729], [9.084, 2.511, 8.877], [7.137, 3.859, 1.258], [6.176, 1.452, 0.717], [6.848, 7.068, 3.349], [0.957, 6.622, 11.651]], "Si": [[2.199, 8.564, 5.268], [5.852, 3.09, 4.55], [0.735, 1.333, 8.441], [11.554, 8.866, 3.064], [9.614, 1.068, 9.42], [5.842, 10.332, 9.919], [9.001, 9.087, 1.651], [3.124, 3.598, 5.669], [4.894, 5.271, 9.294], [9.926, 11.248, 6.658], [1.313, 10.366, 7.608], [1.576, 1.975, 3.787], [0.074, 7.785, 8.485], [2.707, 8.519, 2.248], [2.766, 2.877, 10.499], [2.867, 3.401, 8.105], [9.374, 6.859, 6.754], [2.637, 6.26, 7.387], [7.42, 10.808, 8.137], [1.47, 3.727, 1.418], [10.959, 9.168, 5.955], [6.955, 2.365, 1.816], [11.06, 2.021, 5.605], [1.464, 6.472, 1.4]], "Y": [[1.169, 11.063, 4.629], [8.281, 8.341, 4.371], [7.707, 11.503, 0.66]]}}, "structure_relaxed_by_dft": {"cubic_cell_side_angstrom": 11.739, "positions_angstrom": {"Ba": [[11.545, 4.825, 9.909], [0.262, 5.545, 5.031], [7.655, 0.152, 4.453], [8.222, 3.657, 6.783], [8.715, 5.244, 2.943], [6.698, 2.394, 10.054], [2.149, 11.067, 10.615], [4.651, 6.408, 4.247], [10.049, 9.809, 10.172], [8.007, 6.825, 9.726], [10.843, 0.791, 1.609], [2.963, 7.677, 10.495], [5.456, 8.332, 7.269], [3.968, 0.458, 1.751], [4.301, 0.103, 6.803], [4.604, 4.601, 1.085], [5.951, 8.283, 1.238]], "N": [[7.685, 9.831, 2.531], [0.9, 5.073, 2.22], [2.457, 4.598, 6.943], [0.106, 1.295, 4.284], [1.893, 0.107, 8.178], [10.789, 7.89, 7.069], [2.366, 9.872, 6.331], [2.088, 3.934, 11.634], [3.153, 6.899, 1.713], [10.012, 8.24, 2.768], [3.025, 8.974, 3.829], [4.004, 6.408, 8.362], [0.376, 8.662, 4.726], [3.926, 3.769, 9.422], [0.937, 9.207, 8.843], [2.618, 7.066, 5.913], [9.008, 11.465, 8.106], [1.674, 2.689, 9.108], [7.132, 9.443, 9.19], [11.285, 0.84, 9.54], [8.747, 0.609, 10.79], [4.37, 3.905, 4.667], [9.482, 9.98, 5.532], [11.568, 10.652, 6.692], [1.617, 2.233, 2.102]], "O": [[3.4, 2.426, 6.853], [9.488, 5.639, 7.804], [7.053, 4.136, 4.445], [9.523, 6.497, 5.153], [5.867, 10.544, 11.501], [9.743, 10.328, 0.886], [6.214, 0.004, 8.963], [5.121, 5.952, 10.785], [8.302, 1.524, 2.221], [5.838, 2.269, 3.058], [8.412, 8.085, 0.438], [9.757, 0.995, 5.916], [6.13, 1.921, 5.658], [2.736, 0.843, 4.104], [4.358, 9.82, 9.413], [3.073, 9.61, 1.12], [10.44, 3.479, 5.289], [1.798, 3.305, 4.726], [6.736, 10.604, 6.643], [0.993, 7.982, 2.187], [6.377, 4.886, 8.734], [7.915, 7.586, 6.792], [3.394, 1.544, 11.117], [1.222, 6.534, 8.299], [10.798, 7.301, 9.65], [0.166, 2.007, 7.014], [0.206, 10.394, 2.718], [9.081, 2.521, 8.886], [7.15, 3.876, 1.277], [6.175, 1.473, 0.717], [6.861, 7.046, 3.331], [0.964, 6.62, 11.633]], "Si": [[2.202, 8.55, 5.272], [5.835, 3.079, 4.562], [0.734, 1.334, 8.436], [11.542, 8.844, 3.061], [9.599, 1.069, 9.42], [5.824, 10.331, 9.897], [8.992, 9.07, 1.648], [3.111, 3.585, 5.666], [4.894, 5.272, 9.282], [9.919, 11.244, 6.652], [1.312, 10.358, 7.614], [1.572, 1.977, 3.777], [0.074, 7.785, 8.485], [2.712, 8.504, 2.253], [2.76, 2.889, 10.491], [2.86, 3.392, 8.102], [9.383, 6.858, 6.755], [2.638, 6.251, 7.378], [7.417, 10.791, 8.118], [1.455, 3.724, 1.412], [10.955, 9.168, 5.945], [6.964, 2.373, 1.824], [11.05, 2.024, 5.596], [1.464, 6.46, 1.396]], "Y": [[1.196, 11.045, 4.6], [8.261, 8.356, 4.368], [7.691, 11.49, 0.667]]}}, "run_times": ["melt and quench on the learned potential PET-MAD-S 1.6 (with VASP's single points, to correct its pressure), 6 runs (99 to 103 atoms): 7,947 to 8,556 s each on 4 vCPUs (AMD EPYC).", "r²SCAN+rVV10 relaxation in VASP, 6 runs (99 to 103 atoms): 423 to 2,513 s each on 16 vCPUs (AMD EPYC, Intel Xeon).", "r²SCAN response to a field in VASP, 4 runs (99 to 103 atoms): 1,524 to 5,309 s each on 16 vCPUs (AMD EPYC).", "r²SCAN+rVV10 force constants in VASP, 4 runs (99 to 103 atoms): 535 to 720 s each on 16 vCPUs (AMD EPYC, Intel Xeon).", "r²SCAN+rVV10 elastic constants in VASP, 5 runs (99 to 103 atoms): 842 to 1,217 s each on 16 vCPUs (AMD EPYC, Intel Xeon).", "HSE06 levels in VASP, 4 runs (99 to 103 atoms): 263 to 359 s each on 16 vCPUs (AMD EPYC).", "r²SCAN optical spectrum in VASP, 4 runs (99 to 103 atoms): 824 to 1,383 s each on 16 vCPUs (AMD EPYC).", "r²SCAN+rVV10 elastic constants in VASP, with no result: 1,148 s on 16 vCPUs (AMD EPYC)."]}